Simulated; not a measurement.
{"formula": "LiMnInCl4", "space_group": "P2_1/m", "property": "Bader charges", "method": {"name": "r²SCAN+U+rVV10 (U = 1.7 eV on Mn), with Bader's analysis of the density", "program": "our DFT code", "known_error": "In our tests on over 100 crystals, our DFT code's and VASP's mean charges of an element differed by 0.01 e in the median, and by about 0.3 e at most, in perchlorates, where our DFT code's match a calculation with all the electrons."}, "notes": ["A Bader charge is not an oxidation state: in a salt it's usually smaller, and in an alloy it also counts how the atoms share the space.", "Our own script averages the atoms' charges, and gives any maximum of the density on a bond between two like atoms of a non-metal or metalloid to those atoms.", "The remaining notes are on the crystal's structure and ground state.", "In our tests on five chlorides and bromides, the gap in r²SCAN with a U was up to 1.5 eV too narrow.", "r²SCAN+U+rVV10 can choose the wrong magnetic order, or give one to a crystal that really has none."], "caution": "The crystal's structure or ground state is in some doubt; see the notes after the results.", "values": {"mean_charges_e": {"Li": 0.89, "Mn": 1.46, "In": 0.81, "Cl": -0.79}, "mean_basin_volumes_Å3": {"Li": 3.5, "Mn": 12.2, "In": 31.2, "Cl": 30.0}}, "structure": {"cell": {"a": 6.309, "b": 6.703, "c": 7.98, "beta": 97.82}, "sites": [["Li", "2e", 0.1435, 0.25, 0.3099], ["Mn", "2e", 0.6705, 0.25, 0.4467], ["In", "2e", 0.3125, 0.25, 0.9044], ["Cl", "2e", 0.0509, 0.25, 0.5795], ["Cl", "2e", 0.8107, 0.25, 0.1598], ["Cl", "4f", 0.3987, -0.0053, 0.3036]], "relaxed_in": "r²SCAN+U+rVV10 (U = 1.7 eV on Mn)", "starting_structure": "a calculated one from the Alexandria database"}, "ground_state": {"method": "r²SCAN+U+rVV10", "program": "our DFT code", "energy_above_hull_meV_per_atom": 81, "magnetic_order": "antiferromagnetic"}, "notes_on_the_results": {"notes": ["The remaining notes are on the crystal's structure and ground state.", "The crystal's relaxation moved far from the starting structure."]}, "run_times": {"this_property": ["Our DFT code, r²SCAN+U+rVV10 single point with Bader charges (14 atoms, 120 k-points, spin-polarised): 66 s on 16 vCPUs (Intel Xeon)."]}}